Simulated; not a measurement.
{"material": "A free film of antipolar orthorhombic (Pbca) HfO2 with (100) faces, 12 layers of cations thick, at its crystal's own lattice, bare", "series": ["A free film of HfO2 with faces that come from the fluorite cube's {100}, 12 layers of cations thick, at its crystal's own lattice, bare. What changes is the phase and its face.", "A free film of antipolar orthorhombic (Pbca) HfO2 with (100) faces, at its crystal's own lattice, bare. What changes is the thickness.", "A free film of a compound in the phase antipolar orthorhombic (Pbca) with (100) faces, 12 layers of cations thick, at its crystal's own lattice, bare. What changes is the compound."], "method": "Plane-wave PAW DFT in VASP 6.6.1, with static nuclei and a 600 eV cutoff, on a neutral periodic film of Hf24O48 with 14 Å of vacuum and a dipole correction. It was cut from the crystal's r²SCAN+rVV10 structure (indexed on a cell of 9.976, 5.215 and 5.042 Å at 90.0°, 90.0° and 90.0°), with a face of 5.042 × 5.215 Å at 90.0°. Energies are on a 2×2 k-mesh that is shifted off Γ. Levels are on a 2×2 one with Γ, which can miss a band's edge, and so are HSE06's energies, as differences from r²SCAN+rVV10's. One-shot HSE06 is HSE06's energy and levels on r²SCAN+rVV10's orbitals, without self-consistency. There is no vibrational energy, substrate or electrode. The learned potential PET-MAD, with an electrostatic term of ours, relaxed 368 arrangements of a face on 2 cuts of the crystal, with the inside held, and then 37 whole films. It also relaxed 23 starts made from the forms that like films take at another thickness or strain, in a smaller cell or in a like compound. With steps from PET-MAD, r²SCAN+rVV10 relaxed 4 structures, and this is the lowest that keeps the phase. The others ended +0.14, +0.27 and +0.43 eV from it. No larger cell was searched, and no other phase unless this film or a like one fell into it. Every atom was free, with no symmetry. The other functionals' values are single points on that structure and on its crystal's. By our own marks, a film keeps its phase if at most a twentieth of its middle layers' bonds break, as few are new, and as vectors they lie within 0.35 Å of the crystal's on average. A bond that moves by over 1.2 Å counts as broken.", "known_errors": ["r²SCAN+rVV10's bare surface energies, as means over Wulff shapes, against 17 measured on oxides, nearly all by calorimetry on powders: 28% off on average (our mark is 25%), and 7 are too large in size; the changes between them are 79% off (mark 50%), and 37 of 49 go the right way. This missed our marks. The measurements disagree too: monoclinic ZrO2 has 3.45 J/m² by its heat of solution (Radha et al., 2009), and 1.93 by that of adsorbing water (Drazin and Castro, 2015).", "r²SCAN+rVV10's shifts of the outer atoms, against 18 from diffraction on TiO2, Al2O3, MgO and ZnO: 64% off on average (our mark is 40%), and 12 are too large in size; 16 of 18 have the right sign. This missed our marks.", "The crystals' ionisation energies in HSE06, one-shot or self-consistent, against 9 from photoemission on oxides and GaN: 7% off on average (our mark is 10%), and 3 are too large in size; the changes between them are 71% off (mark 50%), and 24 of 27 go the right way. This missed our marks.", "A search with twice the effort, from another seed, found a lower form, by over 0.02 J/m², in 0 of 40 bare films that keep their phase. The largest gain was 0.00 J/m², or 0% of their mean surface energy.", "The records give the forms so found, but a film with no such start may have missed as much.", "In PBEsol, Quantum ESPRESSO's energies for each area differ from VASP's by 1.1% on average, in 82 of our bare films.", "On average over the 348 of our bare HfO2 films that had both, one-shot HSE06 differs from self-consistent HSE06 by 0.3% in the energy for each area, +0.05 eV (+0.6%) in the ionisation energy and +0.13 eV (+2.5%) in the gap.", "Another code, our DFT code, with its own PAW files, puts the polar, antipolar and tetragonal crystals' r²SCAN+rVV10 energies over the monoclinic's within 2.1 meV per cation of VASP's, and within 3.5%."], "thickness_at_the_crystal's_density_nm": 2.99, "r²SCAN+rVV10_phase": "Of the 68 bonds that its middle has as cut, it has broken 0, and it has made 0 new. As vectors they lie 0.00 Å from the crystal's. The coordination there is 6.9. So it keeps its phase.", "energies": {"about": "The film's energy over that of its crystal, for the area of its two faces, so it's their mean.", "surface_energy_J_per_m2": {"r²SCAN+rVV10": 2.371, "r²SCAN": 2.112, "PBEsol": 1.947, "LDA": 2.163, "one-shot HSE06": 1.956, "spread_as_percent_of_the_main_value": 18}, "the_compound's_usual_phase": "monoclinic (P2₁/c)", "the_film's_energy_over_that_phase's_crystal_meV_per_cation": {"r²SCAN+rVV10": 348.3, "r²SCAN": 333.0, "PBEsol": 308.6, "LDA": 324.8, "one-shot HSE06": 324.5}, "its_own_crystal's_part_of_that_meV_per_cation": {"r²SCAN+rVV10": 24.0, "r²SCAN": 44.1, "PBEsol": 42.3, "LDA": 28.9, "one-shot HSE06": 56.9}}, "r²SCAN+rVV10_stress": {"about": "The film's stress beyond its crystal's, as the mean of its two faces. It's positive where a face would shrink, and x is along the cell's first axis.", "surface_stress_N_per_m": {"xx": -2.36, "yy": 0.69, "xy": 0.01}}, "levels_eV": {"the_top's_vacuum_over_the_bottom's": {"r²SCAN+rVV10": 0.0, "r²SCAN": 0.0, "PBEsol": 0.0, "LDA": 0.0}, "about_the_edges": "Against the vacuum beside each face. The film's own edges are its last filled and first empty levels, wherever in the film they lie. The crystal's edges are those of the bulk, placed by the mean potential at the middle layers' cations, so they leave out surface states and confinement.", "the_film's_own_edges": {"r²SCAN+rVV10": {"top": {"ionisation_energy": 7.45, "electron_affinity": 3.12}, "bottom": {"ionisation_energy": 7.45, "electron_affinity": 3.12}, "gap": 4.32}, "one-shot HSE06": {"top": {"ionisation_energy": 8.19, "electron_affinity": 2.69}, "bottom": {"ionisation_energy": 8.19, "electron_affinity": 2.69}, "gap": 5.51}}, "the_crystal's_edges": {"r²SCAN+rVV10": {"top": {"ionisation_energy": 7.93, "electron_affinity": 3.0}, "bottom": {"ionisation_energy": 7.93, "electron_affinity": 3.0}, "gap": 4.92}, "one-shot HSE06": {"top": {"ionisation_energy": 8.69, "electron_affinity": 2.5}, "bottom": {"ionisation_energy": 8.69, "electron_affinity": 2.5}, "gap": 6.18}}}, "r²SCAN+rVV10_structure": {"about": "Coordinations are Hoppe's effective ones, with their weighted bond lengths. An anion's charge is Bader's, with its hydrogens'. A face's anions are those down to 1.2 Å under its outer layer of cations.", "space_group_within_0.05_A": "Pca2_1", "its_cut_leaves_two_like_faces": true, "the_crystal": {"coordination": 6.9, "bond_A": 2.132, "bader_charge_e": 2.66, "anions": ["8 O on 3 cations at 2.10 Å, -1.32 e", "8 O on 4 cations at 2.17 Å, -1.34 e"]}, "layers_of_cations_from_the_top": {"coordination": [5.4, 6.8, 6.9, 6.9, 6.9, 6.9, 6.9, 6.9, 6.9, 6.9, 6.8, 5.4], "bond_A": [2.075, 2.128, 2.134, 2.132, 2.132, 2.132, 2.132, 2.132, 2.132, 2.134, 2.128, 2.075], "bader_charge_e": [2.57, 2.65, 2.66, 2.66, 2.66, 2.66, 2.66, 2.66, 2.66, 2.66, 2.65, 2.57]}, "spacings_between_them_A": [2.247, 2.692, 2.296, 2.688, 2.298, 2.688, 2.298, 2.688, 2.296, 2.692, 2.247], "their_changes_from_the_crystal's_percent": [-2.3, 0.1, -0.2, 0.0, -0.1, 0.0, -0.1, 0.0, -0.2, 0.1, -2.3], "each_face's_anions_and_any_foreign_ones_inside": {"top": ["2 O on 2 cations at 1.98 Å, -1.23 e", "2 O on 4 cations at 2.21 Å, -1.36 e"], "bottom": ["2 O on 2 cations at 1.98 Å, -1.23 e", "2 O on 4 cations at 2.21 Å, -1.36 e"]}, "cell_A": [[5.042, 0.0, 0.0], [0.0, 5.215, 0.0], [0.0, 0.0, 43.1]], "fractional_positions": {"O": "0.4056 0.1531 0.8375; 0.9055 0.3515 0.8375; 0.4947 0.7315 0.7959; 0.9947 0.7728 0.7959; 0.5075 0.2551 0.7817; 0.0074 0.2490 0.7817; 0.1275 0.6272 0.7408; 0.6274 0.8769 0.7408; 0.6317 0.3796 0.7218; 0.1317 0.1244 0.7218; 0.9980 0.7396 0.6790; 0.4980 0.7643 0.6789; 0.5022 0.2408 0.6681; 0.0022 0.2632 0.6680; 0.8701 0.8777 0.6251; 0.3700 0.6260 0.6251; 0.8700 0.3776 0.6063; 0.3700 0.1261 0.6063; 0.5022 0.7402 0.5633; 0.0022 0.7634 0.5633; 0.4976 0.2635 0.5524; 0.9976 0.2401 0.5524; 0.1299 0.6260 0.5094; 0.6299 0.8775 0.5094; 0.6299 0.3775 0.4906; 0.1299 0.1260 0.4906; 0.9976 0.7401 0.4476; 0.4976 0.7634 0.4476; 0.5023 0.2401 0.4367; 0.0023 0.2634 0.4367; 0.3701 0.6259 0.3937; 0.8701 0.8775 0.3937; 0.3702 0.1259 0.3749; 0.8702 0.3775 0.3749; 0.0024 0.7630 0.3319; 0.5023 0.7406 0.3319; 0.4982 0.2641 0.3210; 0.9982 0.2394 0.3210; 0.1319 0.6242 0.2782; 0.6319 0.8794 0.2782; 0.6276 0.3766 0.2592; 0.1276 0.1269 0.2592; 0.0077 0.7487 0.2183; 0.5077 0.7548 0.2183; 0.9949 0.2725 0.2041; 0.4949 0.2312 0.2041; 0.9057 0.8512 0.1625; 0.4058 0.6528 0.1625", "Hf": "0.7351 0.0671 0.8147; 0.2351 0.4371 0.8147; 0.7533 0.5462 0.7626; 0.2533 0.9580 0.7626; 0.2558 0.4650 0.7002; 0.7558 0.0391 0.7001; 0.7448 0.5376 0.6469; 0.2447 0.9661 0.6469; 0.2445 0.4665 0.5845; 0.7445 0.0371 0.5845; 0.2553 0.9666 0.5312; 0.7553 0.5371 0.5312; 0.7553 0.0370 0.4688; 0.2553 0.4665 0.4688; 0.7446 0.5371 0.4155; 0.2446 0.9664 0.4155; 0.2449 0.4659 0.3531; 0.7449 0.0375 0.3531; 0.7560 0.5389 0.2998; 0.2560 0.9648 0.2998; 0.2534 0.4578 0.2374; 0.7535 0.0459 0.2374; 0.2353 0.9368 0.1853; 0.7353 0.5668 0.1853"}}, "run_times": ["a crystal's r²SCAN+rVV10 relaxation in VASP, with steps from PET-MAD, 2 runs (12 to 24 atoms): 473 to 482 s each on 16 vCPUs (AMD EPYC).", "a search of the faces with the learned potential PET-MAD, 3 runs (72 atoms): 135 to 446 s each on 16 vCPUs (AMD EPYC, Intel Xeon).", "a film's r²SCAN+rVV10 relaxation in VASP, with steps from PET-MAD, 5 runs (72 atoms): 750 to 2,858 s each on 32 vCPUs (AMD EPYC, Intel Xeon).", "relaxations with the learned potential PET-MAD, 5 runs (72 atoms): 34 to 98 s each on 8 vCPUs (AMD EPYC, Intel Xeon).", "a film's single points in VASP, in r²SCAN+rVV10, r²SCAN, PBEsol and the LDA, with Bader's charges by critic2 (72 atoms): 1,258 s on 32 vCPUs (AMD EPYC).", "a film's one-shot HSE06 single point in VASP, after one in r²SCAN+rVV10 (72 atoms): 1,324 s on 16 vCPUs (AMD EPYC).", "a crystal's single points in VASP, in r²SCAN+rVV10, r²SCAN, PBEsol and the LDA, with Bader's charges by critic2 (24 atoms): 301 s on 8 vCPUs (AMD EPYC).", "a crystal's one-shot HSE06 single point in VASP, after one in r²SCAN+rVV10, 2 runs (24 atoms): 127 to 238 s each on 16 vCPUs (AMD EPYC, Intel Xeon).", "a crystal's single points in VASP, in r²SCAN+rVV10, r²SCAN, PBEsol and the LDA, with Bader's charges by critic2, 2 runs (12 to 24 atoms): 176 to 325 s each on 16 vCPUs (AMD EPYC).", "a crystal's one-shot HSE06 single point in VASP, after one in r²SCAN+rVV10 (12 atoms): 135 s on 8 vCPUs (AMD EPYC)."]}